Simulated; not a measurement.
{"formula": "SrP8N14", "space_group": "Cmcm", "property": "electric field gradients and quadrupole couplings", "method": {"name": "r²SCAN", "program": "dft", "known_error": "In our tests on 74 crystals, 83 quadrupole couplings of various elements lay typically 10% from the measured ones, and within 25% four times in five, though small ones can be far off."}, "notes": ["The gradients are for atoms at rest. Vzz is the tensor's principal value of largest size. A coupling is the size of eQVzz/h, for the isotope's tabulated quadrupole moment Q (Stone, IAEA, INDC(NDS)-0833, 2021). A site's number counts its element's sites in the structure's order.", "The remaining notes are on the crystal's structure and ground state.", "The gap in r²SCAN is typically 20 to 30% too narrow, by our tests."], "caution": "Some of these results are doubtful; see the notes after them.", "structure": {"cell": {"a": 8.62, "b": 5.121, "c": 24.476}, "sites": [["Sr", "4a", 0, 0, 0], ["P", "16h", 0.1658, 0.2185, 0.1889], ["P", "16h", 0.1728, 0.4739, 0.5895], ["N", "8f", 0, 0.1247, 0.1706], ["N", "8f", 0, 0.3811, 0.5759], ["N", "8g", 0.2072, 0.2499, 0.25], ["N", "16h", 0.207, 0.2387, 0.0658], ["N", "16h", 0.2069, 0.4928, 0.6587]], "relaxed_in": "r²SCAN", "starting_structure": "a calculated one from the Open Quantum Materials Database"}, "values": {"sites": {"Sr": {"Vzz_1e21_V_per_m2": -3.68, "asymmetry": 0.03, "isotope": "87Sr", "quadrupole_coupling_size_MHz": 27.1, "highest_NQR_line_MHz": 4.52}, "P1": {"Vzz_1e21_V_per_m2": -4.41, "asymmetry": 0.92}, "P2": {"Vzz_1e21_V_per_m2": 5.31, "asymmetry": 0.1}, "N1": {"Vzz_1e21_V_per_m2": 5.74, "asymmetry": 0.21, "Vzz_axis": "along a", "isotope": "14N", "quadrupole_coupling_size_MHz": 2.84, "highest_NQR_line_MHz": 2.28}, "N2": {"Vzz_1e21_V_per_m2": 5.9, "asymmetry": 0.46, "Vzz_axis": "along a", "isotope": "14N", "quadrupole_coupling_size_MHz": 2.92, "highest_NQR_line_MHz": 2.53}, "N3": {"Vzz_1e21_V_per_m2": 6.93, "asymmetry": 0.13, "Vzz_axis": "along c", "isotope": "14N", "quadrupole_coupling_size_MHz": 3.42, "highest_NQR_line_MHz": 2.68}, "N4": {"Vzz_1e21_V_per_m2": 5.9, "asymmetry": 0.52, "Vzz_axis": "at 26° to its shortest bond (to P)", "isotope": "14N", "quadrupole_coupling_size_MHz": 2.92, "highest_NQR_line_MHz": 2.56}, "N5": {"Vzz_1e21_V_per_m2": -8.39, "asymmetry": 0.06, "Vzz_axis": "at 86° to its shortest bond (to P)", "isotope": "14N", "quadrupole_coupling_size_MHz": 4.15, "highest_NQR_line_MHz": 3.17}}}, "ground_state": {"method": "r²SCAN", "program": "dft", "energy_above_hull_meV_per_atom": 0, "magnetic_order": "none"}, "notes_on_the_results": {"notes": ["By Löwdin's projections, N2's p orbital along the axis of Vzz holds 1.30 electrons, and the two across it 1.62 each on average; N3's p orbital along the axis of Vzz holds 1.32 electrons, and the two across it 1.66 each on average; N5's p orbital along the axis of Vzz holds 1.75 electrons, and the two across it 1.36 each on average. These counts move charge from anions to cations, so they compare only between sites with like neighbours, and to about 0.03 electron. In our tests such counts followed large changes of a gradient, but not always those of about 10%.", "Where the asymmetry is near 1, Vzz's sign and axis say little."]}, "run_times": {"this_property": ["r²SCAN single point with electric field gradients (46 atoms, 96 k-points): 20 s on 16 vCPUs (AMD EPYC).", "r²SCAN single point (46 atoms, 96 k-points): 27 s on 16 vCPUs (AMD EPYC).", "Together these used 13 vCPU-minutes."]}}